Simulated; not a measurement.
{"property": "XPS core-level shifts at a defect", "host": "wurtzite GaN", "formula": "GaN", "space_group": "P6_3mc", "defect": "Sc on a site of Ga", "symbol": "Sc_Ga(0)", "charge": 0, "series": ["Core-level shifts of the host's atoms around a guest on a site of Ga in wurtzite GaN"], "method": "Every value is calculated by DFT, and not measured, in the plane-wave PAW program VASP 6.6.1. The cell has 156 sites, on a lattice from r²SCAN in our DFT code, with one mean-value k-point, a cutoff of 410 eV, a finer grid for the density than usual and the PAW files Ga_d_GW, N and Sc_sv. The start is the lowest state of this charge in an earlier search of many sites, shapes and spins, in r²SCAN and HSE06. Its relaxation is in the meta-GGA r²SCAN, as a closed shell. That state's bonds, charges and core levels are used to choose at most three atoms, within 5.5 Å of the defect. On that structure, r²SCAN, the screened hybrid HSE06 and the GGA PBEsol give each one's binding energy as the difference of two total energies (ΔSCF), without and with a whole core hole. Its electron leaves the cell, the valence electrons relax, and the atoms and the other core electrons are held. The hole has no spin, and there is no spin–orbit coupling. Such an energy holds a constant of the PAW file, so only its shift is given, from a reference in the same supercell. Our own code aligns each cell with the perfect one by its far atoms' core levels, and takes out the potential of a charged defect's images, as Kumagai and Oba's point charges (Phys. Rev. B 89, 195205) in the crystal's calculated static permittivity. Bader charges are from critic2, with the smooth valence density summed in the whole density's basins, so they can differ from all-electron ones. The warm-ups start from neutral atoms' density, which in a charged cell draws a harmless warning from VASP's mixer (BRMIX).", "definitions": "A positive shift is to a higher binding energy. It's that between two peaks of one sample, with one Fermi level, in the limit of few defects. A defect that moves the Fermi level also moves all the peaks together, which isn't counted. A charged defect's own potential is counted, with no screening by free carriers or by a nearby defect of the other sign. The initial-state part is from the Kohn–Sham core level in the ground state, and the screening part is the rest, which is negative where the electrons screen the hole better than at the reference. The final state is the one that an SCF with a closed shell reached, and there are no satellites, widths or intensities. Few atoms lie beside a dilute defect, so a shift doesn't show that its peak could be seen. A small v is a vacancy.", "lab_check": "This method missed its lab check, whose mark was a mean miss of 25%. On 36 shifts of a host's atom with one or two known bonds changed, r²SCAN's mean miss was 0.63 eV, or 56% of the measured shifts' mean size (59% in HSE06 and 52% in PBEsol). Of the 34 that were measured at 0.3 eV or more, it gave 33 the right sign and 1 almost no shift, but it gave the smaller shift of Si–H in silicon the wrong sign. All are lines of O, C, Si, Ge or As, so no metal's line was checked, and none was measured at a lone defect in a bulk crystal. They are of the same bond at a surface, at an interface or in a film, where its strain, screening and charge differ. Our shift was too large in 13 of the 14 where our defect was charged (mostly O–H), and too small in 15 of the 22 where it was neutral. On 6 shifts between two forms of a guest, mostly in heavily doped or implanted samples, r²SCAN's mean miss was 2.55 eV (89%), with every sign right. Most of that miss is from two shifts in SiO₂ between forms of opposite charge, which it made about 2.5 times too large.", "known_error": "In our tests in r²SCAN, a cell about twice as large moved 35 shifts at 16 charged defects by a mean 0.02 eV (1.5% of their mean size) and at most 0.08, and 12 shifts at 6 neutral ones by a mean 0.04 eV (6%) and at most 0.15, at a deep defect in silicon. A cutoff of 600 eV with harder PAW files for the light elements moved 20 shifts by a mean 0.01 eV (0.7%). Like atoms' core levels in the perfect cells differ by up to 0.04 eV, and mostly by under 0.01, so a shift of under 0.1 eV means little. Searching 61 defects again, with three times the random moves, found a lower state at 7 of their 183 stable charges (4%).", "notes": ["Sc's own line isn't given, as this defect is the reference for Sc's other forms in this crystal."], "lines": [{"line": "N 1s", "atom": "N4", "which": "the N whose bonds the defect changes most, or one of several such, which is on or near a site of its own, 2.1 Å from the nearest part of the defect", "neighbours_in_r²SCAN": "3 Ga at 1.93 to 1.94 Å and 1 Sc at 2.06 Å", "Bader_charge_in_r²SCAN_e": -1.67, "against": "the line of N in the perfect crystal", "shift_eV": {"r²SCAN": -0.4, "HSE06": -0.4, "PBEsol": -0.4}, "agreement_between_methods": "The three methods agree on the sign. They span 0.00 eV, or 0% of their mean size.", "parts_in_r²SCAN_eV": {"initial_state": -0.45, "screening": 0.05}, "alignment_and_images_included_in_r²SCAN_eV": 0.01, "reference_sites_in_r²SCAN": [{"neighbours": "4 Ga at 1.95 Å", "Bader_charge_e": -1.61}]}, {"line": "Ga 2p", "atom": "Ga19", "which": "of the Ga at and around the defect, the one with the largest initial-state shift, which is on or near a site of its own, 5.1 Å from the nearest part of the defect", "neighbours_in_r²SCAN": "4 N at 1.94 to 1.97 Å", "Bader_charge_in_r²SCAN_e": 1.61, "against": "the line of Ga in the perfect crystal", "shift_eV": {"r²SCAN": 0.06, "HSE06": 0.06, "PBEsol": 0.05}, "agreement_between_methods": "The three methods agree that it's within 0.1 eV of zero. They span 0.01 eV.", "parts_in_r²SCAN_eV": {"initial_state": 0.06, "screening": 0.0}, "alignment_and_images_included_in_r²SCAN_eV": 0.01, "reference_sites_in_r²SCAN": [{"neighbours": "4 N at 1.95 Å", "Bader_charge_e": 1.61}]}], "structure_in_r²SCAN": {"shape": "One Sc lies on a 4-fold site of Ga, with 4 N at 2.06 to 2.07 Å.", "largest_force_eV_per_Å": 0.03, "triplet_above_the_closed_shell_at_this_structure_and_k_point_eV": 3.18, "nearest_and_most_shifted_atoms": {"columns": "atom, x, y and z (Å from the defect's middle), Bader charge (e), and initial-state shift (eV; Ga 2p and N 1s) from its own site in the perfect crystal, or for one of the defect's own atoms from its reference", "rows": ["Sc1 0.000 0.000 0.000 +1.87 –", "N2 1.696 -0.977 -0.633 -1.67 -0.44", "N3 0.000 1.957 -0.632 -1.67 -0.44", "N4 -1.696 -0.975 -0.633 -1.67 -0.45", "N5 -0.001 0.000 2.070 -1.67 -0.38", "N6 0.000 0.001 -3.155 -1.62 +0.12", "Ga7 1.621 -0.934 -2.568 +1.61 +0.00", "Ga8 -1.621 -0.933 -2.569 +1.61 +0.00", "Ga9 0.000 1.873 -2.568 +1.61 +0.00", "Ga10 -1.618 -2.782 0.038 +1.61 +0.00", "Ga11 1.616 -2.784 0.038 +1.61 +0.00", "Ga12 1.605 2.791 0.040 +1.61 +0.00", "Ga13 -1.604 2.792 0.039 +1.61 +0.00", "Ga14 3.221 -0.007 0.040 +1.61 +0.00", "Ga15 -3.221 -0.006 0.038 +1.61 +0.00", "Ga16 1.599 -0.922 2.651 +1.61 +0.01", "N17 -0.002 -3.673 -0.597 -1.62 +0.04", "N18 -3.185 1.840 -0.596 -1.62 +0.04", "Ga19 0.002 0.002 -5.126 +1.61 +0.06"]}, "primitive_cell_Å": ["3.1839 0.0000 0.0000", "-1.5920 2.7574 0.0000", "0.0000 0.0000 5.1846"], "supercell_matrix": [[3, -1, 1], [-2, -3, 2], [1, -2, -2]], "nearest_image_Å": 12.6}, "run_times": ["r²SCAN relaxation in VASP, with core levels and a triplet's single point (156 atoms): 599 s on 16 vCPUs (AMD EPYC).", "r²SCAN relaxation of the perfect cell in VASP, with core levels (156 atoms): 701 s on 16 vCPUs (AMD EPYC).", "r²SCAN single point in VASP, and its Bader charges in critic2, 2 runs (156 atoms): 527 to 605 s each on 16 vCPUs (AMD EPYC).", "r²SCAN single points without a core hole and with each, in VASP, from a semilocal warm-up, 3 runs (156 atoms): 970 to 4,635 s each on 16 vCPUs (AMD EPYC).", "HSE06 single point without a core hole, in VASP, from a semilocal warm-up, 2 runs (156 atoms): 3,015 to 3,052 s each on 16 vCPUs (AMD EPYC).", "HSE06 single point with a core hole, in VASP, from a semilocal warm-up, 4 runs (156 atoms): 1,786 to 2,959 s each on 16 vCPUs (AMD EPYC, Intel Xeon).", "PBEsol single points without a core hole and with each, in VASP, from a semilocal warm-up, 3 runs (156 atoms): 486 to 920 s each on 16 vCPUs (AMD EPYC, Intel Xeon).", "PBEsol single point without a core hole, in VASP, from a semilocal warm-up (156 atoms): 181 s on 16 vCPUs (Intel Xeon)."]}